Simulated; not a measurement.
{"formula": "Ba2Si3O8", "space_group": "P2_1", "property": "point defect", "of": {"defect": "Yb on Ba's site", "site": ["Ba", "2a", 0.0819, 0, 0.1107]}, "method": {"name": "r²SCAN supercell at one k-point, searched from several starting structures in PBEsol, corrected for its size, and set against HSE06's band edges", "program": "VASP 6.6.1, with our DFT code for the band edges and the permittivity, and pydefect 0.10.1 for the correction", "known_error": "Levels of a 4f shell weren't checked against measurement, but in r²SCAN Eu's lay 1.1 and 2.9 eV nearer the valence band, in two crystals, than an empirical model of spectra puts them; formation energies were 0.5 eV off for Schottky and Frenkel pairs, nearly all in halides, and a like calculation of neutral oxygen vacancies was 0.8 eV off."}, "notes": ["The remaining notes are on the crystal's structure and ground state.", "The gap in r²SCAN is typically 20 to 30% too narrow, by our tests."], "caution": "Some of these results are doubtful; see the notes after them.", "values": {"stable_charges": null, "transition_levels": null, "formation_energy_with_fermi_level_at_valence_band_top_eV": null, "formation_energy_with_fermi_level_in_mid_gap_eV": null}, "structure": {"cell": {"a": 12.47, "b": 4.693, "c": 13.992, "beta": 93.49}, "sites": [["Ba", "2a", 0.0819, 0, 0.1107], ["Ba", "2a", 0.083, 0.9547, 0.6112], ["Ba", "2a", 0.356, 0.4678, 0.5308], ["Ba", "2a", 0.3568, 0.4554, 0.0329], ["Si", "2a", 0.1498, 0.0221, 0.3886], ["Si", "2a", 0.1506, 0.9311, 0.8884], ["Si", "2a", 0.2236, 0.4323, 0.7752], ["Si", "2a", 0.224, 0.5289, 0.2758], ["Si", "2a", 0.4715, 0.5256, 0.812], ["Si", "2a", 0.475, 0.5268, 0.3123], ["O", "2a", 0.0293, 0.9531, 0.4153], ["O", "2a", 0.0309, 0.0097, 0.9152], ["O", "2a", 0.1409, 0.6031, 0.8424], ["O", "2a", 0.1469, 0.356, 0.3475], ["O", "2a", 0.184, 0.8576, 0.2898], ["O", "2a", 0.1898, 0.1003, 0.7923], ["O", "2a", 0.213, 0.4494, 0.1659], ["O", "2a", 0.2135, 0.499, 0.6644], ["O", "2a", 0.2352, 0.9539, 0.9787], ["O", "2a", 0.2347, 0.9815, 0.4778], ["O", "2a", 0.3428, 0.49, 0.8272], ["O", "2a", 0.3457, 0.4971, 0.3253], ["O", "2a", 0.4649, 0.9468, 0.5886], ["O", "2a", 0.4657, 0.9443, 0.0901], ["O", "2a", 0.4962, 0.8587, 0.7855], ["O", "2a", 0.4986, 0.3592, 0.7136]], "relaxed_in": "r²SCAN", "starting_structure": "a calculated one from the Materials Project"}, "ground_state": {"method": "r²SCAN", "program": "our DFT code", "energy_above_hull_meV_per_atom": 0, "magnetic_order": "none"}, "notes_on_the_results": {"notes": ["Charges from +2 to −2 were calculated, in a supercell of 104 atoms whose images lie 9.4 Å apart. There, at one mean-value k-point, away from Γ, VASP relaxed 112 defect structures with PBEsol, and then, with r²SCAN, the best at each charge that the defect held. A relaxation stops, often at its first step in the second functional, once it is predicted to gain under 4 meV more in the first or 8 meV in the second, and that gain is counted. One that runs out of steps may have up to 50 meV left. The size correction (after Kumagai and Oba) uses a static permittivity of 6.8 to 10.0 by axis. Each of three sites of Ba had its own search through the charges. The numbers here are for the site Ba1, on which the defect costs least in PBEsol at a charge of 0. Of the four sites that Ba has, only three were calculated.", "The band edges are HSE06's, by our DFT code, 6.3 eV apart. Aligned by the mean electrostatic potential, HSE06's valence-band top lies 0.80 eV below r²SCAN's, and its conduction-band bottom 0.31 eV above r²SCAN's, whose gap is 5.17 eV with the supercell's settings. Unless it is said below, a deep level stays put while those edges move, so its depth changes by that edge's shift.", "The defect's levels aren't settled, since at a charge of +2, +1 and −2 a run didn't finish or didn't settle.", "The study goes on without counting those runs of the defect, so none of the numbers below is settled. That leaves no calculated state at a charge of +2, +1 and −2, though one there may be stable. It may lie far lower, so any formation energy below may be far too high, and any charge beyond those that were calculated is a guess. The states that are counted give no level in the gap.", "At a charge of 0, it has 7 O at 2.43 to 2.91 Å and 1 Si at 3.04 Å, where Ba had 8 O at 2.71 to 3.13 Å and 1 Si at 3.29 Å (of which 1 O is now 3.46 Å away), and lies 0.3 Å off the site.", "Formation energy, not settled: 0.72 eV with the Fermi level in mid-gap (0.72 eV at the valence-band top and 0.72 eV at the conduction-band bottom), under the conditions of growth that favour the defect most, with chemical potentials, counted from the elements at 0 K, of −2.34 eV for Yb and −2.43 eV for Ba, in equilibrium with elemental Si, solid BaSi₂O₅ from the Materials Project and solid Yb₃SiO₆ (structure by analogy).", "At a charge of +2, +1 and −2 at least one starting structure didn't settle, or rearranged the whole cell, and is left out. Where Yb has a partly filled d or f shell, its levels are less sure, since r²SCAN misplaces such a shell. Spin–orbit coupling is left out, though it is strong in the f shell of Yb. Not every starting structure settled in the search for a distortion that traps a hole at a charge of 0, so a lower state at a charge of +1 may have been missed.", "The levels on the other sites are only for information, and are from r²SCAN's energies, counted from HSE06's valence-band top. On Ba4 it costs 0.26 eV more in mid-gap, and has no level in the gap, though that isn't settled. On Ba4 the levels aren't settled, since at a charge of +2, +1 and −1 a run didn't finish or didn't settle. On Ba2 the levels aren't settled, since at a charge of +2, 0 and −2 a run didn't finish or didn't settle. So a lower state on another site may have been missed.", "These further numbers aren't settled. At a charge of +1 the search for a trapped hole found one that is bound by 5.16 eV, but its level reached the gap's other edge, where this method can't follow it. The distortion that traps the hole costs 0.81 eV, so that its light would peak at 0.31 eV.", "An electron that might trap itself beside it wasn't sought. Places off the site weren't searched at a charge of 0, and so small an ion may lie lower at one. Only the nearest neighbours are listed, so longer bonds may be left out. An element's sites are numbered in the order in which the structure lists them."]}, "run_times": {"this_property": ["Our DFT code, r²SCAN single point (52 atoms, 12 k-points): 16 s on 16 vCPUs (AMD EPYC).", "Our DFT code, HSE06 single point with band energies (52 atoms, 6 k-points, bands at 6 k-points): 6.8 min on 32 vCPUs (AMD EPYC).", "Our DFT code, r²SCAN single point with band energies (52 atoms, 30 k-points, bands at 4 k-points): 24 s on 16 vCPUs (AMD EPYC).", "Our DFT code, r²SCAN DFPT Γ-point phonons, permittivity and Born charges with their ground state (52 atoms, 12 k-points, further k-points of its own for the field's response): 7.2 min on 16 vCPUs (AMD EPYC).", "pydefect, finite-size charge corrections, 46 runs: 2 to 7 s each on 4 vCPUs, summing to 2.6 min.", "Its runs, timed or not, include those on the perfect crystal, and any on an element, but not those behind its hull of competing phases."]}}